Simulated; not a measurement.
{"formula": "Cs4HgSb2", "space_group": "R-3m", "property": "band gap under pressure", "method": {"name": "r²SCAN+rVV10, from cells of slightly less and more volume with the shape and atoms relaxed, at 0 K", "program": "dft", "known_error": "In our tests of r²SCAN on nine mostly stiff crystals without moments, the gap's dE/d ln V was on average 1.0 eV from the measured one and its dE/dP 7 meV per GPa, though a soft crystal's error per GPa can be many times that."}, "notes": ["The slopes leave out spin–orbit coupling, which can change them.", "The remaining notes are on the crystal's structure and ground state.", "Without spin–orbit coupling, a narrow gap in r²SCAN+rVV10 of a compound of Sb, Te, Hg or Tl can be too wide as well as too narrow."], "structure": {"cell": {"a": 6.451, "c": 31.14}, "sites": [["Cs", "6c", 0, 0, 0.2067], ["Cs", "6c", 0, 0, 0.3749], ["Hg", "3a", 0, 0, 0], ["Sb", "6c", 0, 0, 0.0853]], "relaxed_in": "r²SCAN+rVV10", "starting_structure": "a calculated one from the Open Quantum Materials Database"}, "values": {"gap_slope_with_pressure_meV_per_GPa": 152, "gap_slope_with_log_volume_eV": -1.8, "least_direct_gap_slope_with_log_volume_eV": -2.46, "hydrostatic_bulk_modulus_GPa": 11.8}, "ground_state": {"method": "r²SCAN+rVV10", "program": "dft", "energy_above_hull_meV_per_atom": 0, "band_gap_eV": 1.08, "band_gap_with_spin_orbit_eV": 1.05, "magnetic_order": "none"}, "notes_on_the_results": {"notes": ["With 2% less and more volume (steps of 0.02 in ln V), and the shape and atoms relaxed, the pressure changes by +0.25 and −0.23 GPa, which is a bulk modulus of 11.8 GPa. Each 1% of volume changes a by 0.38% and c by 0.24%.", "The r²SCAN+rVV10 gap changes by +37 meV when squeezed and by −35 meV when stretched, so dE/d ln V is −1.80 eV and dE/dP is 152.1 meV per GPa.", "The least direct gap changes by +50 meV when squeezed and by −48 meV when stretched, so its dE/d ln V is −2.46 eV and its dE/dP is 207.8 meV per GPa."]}, "run_times": {"this_property": ["r²SCAN+rVV10 relaxation in a fixed cell, 5 runs (7 atoms, 108 k-points): from 3 s (1 step) to 18 s (4 steps) on 16 vCPUs, summing to 42 s.", "r²SCAN+rVV10 single point with band energies, 3 runs (7 atoms, 36 k-points): from 16 s (bands at 21 k-points) to 24 s (bands at 27 k-points) on 4 vCPUs (Intel Xeon), summing to 64 s.", "Together these used 15 vCPU-minutes."]}}